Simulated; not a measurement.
{"formula": "Mg3Nb6O11", "space_group": "P-3m1", "property": "Bader charges", "method": {"name": "r²SCAN, with Bader's analysis of the density", "program": "our DFT code", "known_error": "In our tests on over 100 crystals, our DFT code's and VASP's mean charges of an element differed by 0.01 e in the median, and by about 0.3 e at most, in perchlorates, where our DFT code's match a calculation with all the electrons."}, "notes": ["Sites are numbered by element in the order of the structure's list, and are given only where an element's atoms differ by 0.05 e or more.", "A Bader charge is not an oxidation state: in a salt it's usually smaller, and in an alloy it also counts how the atoms share the space.", "Our own script averages the atoms' charges, and gives any maximum of the density on a bond between two like atoms of a non-metal or metalloid to those atoms."], "structure": {"cell": {"a": 6.049, "c": 7.467}, "sites": [["Mg", "1a", 0, 0, 0], ["Mg", "2d", "1/3", "2/3", 0.0764], ["Nb", "6i", 0.1544, 0.8456, 0.653], ["O", "2d", "1/3", "2/3", 0.8124], ["O", "3f", 0.5, 0, 0.5], ["O", "6i", 0.1559, 0.8441, 0.1733]], "relaxed_in": "r²SCAN", "starting_structure": "a measured one from the Crystallography Open Database"}, "values": {"mean_charges_e": {"Mg": 1.75, "Nb": 1.69, "O": -1.4}, "charges_of_unlike_sites_e": {"O1": -1.44, "O2": -1.32, "O3": -1.43}, "mean_basin_volumes_Å3": {"Mg": 5.1, "Nb": 11.8, "O": 13.7}}, "ground_state": {"method": "r²SCAN", "program": "our DFT code", "energy_above_hull_meV_per_atom": 0, "magnetic_order": "none"}, "notes_on_the_results": {"notes": ["The remaining notes are on the crystal's structure and ground state.", "At its size, the gap in r²SCAN is typically 20 to 40% too narrow, by our tests, and can be under half the real one."]}, "run_times": {"this_property": ["Our DFT code, r²SCAN single point with Bader charges (20 atoms, 144 k-points): 20 s on 4 vCPUs (AMD EPYC)."]}}